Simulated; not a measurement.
{"formula": "IrBr3", "space_group": "P-31m", "property": "effective masses", "method": {"name": "r²SCAN+rVV10 without spin–orbit coupling or phonons, as the bare bands' conductivity masses, averaged over each edge's carriers at 300 K", "program": "The DFT code and BoltzTraP2 26.3.1", "known_error": "We have no test on the edges of a gap that may lie between d levels, whose masses depend strongly on the functional."}, "notes": ["A carrier's mass is the harmonic mean over directions.", "The distance to the next band is the least at one k-point, among the states within 0.1 eV of the edge.", "Coordinates of k are in the reciprocal axes of the conventional cell.", "The remaining notes are on the crystal's structure and ground state.", "In our tests on compounds of Rh, Ir, Pd, Pt or Au with oxygen or a halogen, the gap in r²SCAN+rVV10 was typically 30 to 50% narrower than HSE06's, which may itself be too wide."], "caution": "The crystal's structure or ground state is in some doubt; see the notes after the results.", "structure": {"cell": {"a": 6.344, "c": 6.114}, "sites": [["Ir", "2c", "1/3", "2/3", 0], ["Br", "6k", 0.3483, 0, 0.2271]], "relaxed_in": "r²SCAN+rVV10", "starting_structure": "a calculated one from the Open Quantum Materials Database"}, "values": {"electron_mass_mₑ": 1.4, "electron_masses_by_direction_mₑ": {"in the ab plane": 1.9, "along c": 0.91}, "electron_density_of_states_mass_mₑ": 3.5, "effective_density_of_conduction_states_at_300_K_per_cm3": 1.6e+20, "conduction_bottom_at": "near k = (0.67, −0.33, 0.33)", "distance_to_the_next_conduction_band_eV": 0.0, "hole_mass_mₑ": 1.7, "hole_masses_by_direction_mₑ": {"in the ab plane": 1.4, "along c": 2.7}, "hole_density_of_states_mass_mₑ": 3.8, "effective_density_of_valence_states_at_300_K_per_cm3": 1.9e+20, "valence_top_at": "M", "distance_to_the_next_valence_band_eV": 0.11}, "ground_state": {"method": "r²SCAN+rVV10", "program": "dft", "energy_above_hull_meV_per_atom": 10, "magnetic_order": "none"}, "notes_on_the_results": {"notes": ["The remaining notes are on the crystal's structure and ground state.", "The crystal lies 10 meV per atom above another structure of this formula, one built by analogy in space group Fddd.", "Another structure of this formula, one from the Materials Project in space group C2/m, lies 8 meV per atom below the crystal."]}, "run_times": {"this_property": ["r²SCAN+rVV10 single point with band energies, 2 runs (8 atoms, 4×4×4 k-mesh): 6 s (bands at 1 k-point) and 10 s (bands at 44 k-points) on 4 vCPUs (Intel Xeon).", "r²SCAN+rVV10 single point with band energies, 4 runs (8 atoms, 4×4×4 k-mesh): from 7 s (bands at 267 k-points) to 17 s (bands at 320 k-points) on 16 vCPUs (Intel Xeon), summing to 48 s.", "BoltzTraP2, band interpolation and Boltzmann transport (8 atoms, 7 bands, 521 irreducible k-points): 10 s on 4 vCPUs (AMD EPYC).", "Together these used 15 vCPU-minutes."]}}